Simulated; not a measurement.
{"formula": "GdZnInSe3", "space_group": "Cmcm", "property": "Mössbauer parameters", "of": {"nucleus": "155Gd"}, "method": {"name": "r²SCAN+rVV10", "program": "dft", "known_error": "In our tests its isomer shifts missed 17 measured ones by 0.02 mm/s on average, of a range of 0.7."}, "notes": ["The parameters are for atoms at rest. Velocities are for the γ ray of 86.5 keV. The coupling is eQVzz, for the ground level's tabulated quadrupole moment Q of +1270 mb (Stone, IAEA, INDC(NDS)-0833, 2021).", "The isomer shift is against a source in SmPd₃, from the density at the nucleus by a straight line that is fitted to the measured shifts of 17 sites. Thirteen of those sites are in closely related silicides, and none is in an oxide. In our tests on three metals, Vzz was 0.4 to 1.6 times the measured one.", "Spin–orbit coupling is left out, which can move the gradients at and beside Gd and In. In our tests it moved some heavy elements' by next to nothing, and Bi's in Bi₂Se₃ by over half.", "The gradients are those of the magnetic state, whose order, uneven filling of the orbitals or slight distortion can give a site a gradient or an asymmetry that the structure's symmetry forbids.", "The remaining notes are on the crystal's structure and ground state.", "The gap in r²SCAN+rVV10 is typically 20 to 30% too narrow, by our tests.", "r²SCAN+rVV10 can choose the wrong magnetic order, or give one to a crystal that really has none."], "structure": {"cell": {"a": 4.093, "b": 14.25, "c": 10.911}, "sites": [["Gd", "4a", 0, 0, 0], ["Zn", "4c", 0, 0.4624, 0.25], ["In", "4c", 0, 0.7511, 0.25], ["Se", "4c", 0, 0.0679, 0.25], ["Se", "8f", 0, 0.3666, 0.0653]], "relaxed_in": "r²SCAN+rVV10", "starting_structure": "a calculated one from the Open Quantum Materials Database"}, "values": {"sites": {"Gd": {"isomer_shift_mm_per_s": 0.52, "quadrupole_coupling_mm_per_s": 2.43, "Vzz_1e21_V_per_m2": 5.52, "asymmetry": 0.12, "Vzz_axis": "towards a neighbouring Se"}}}, "ground_state": {"method": "r²SCAN+rVV10", "program": "dft", "energy_above_hull_meV_per_atom": 73, "magnetic_order": "antiferromagnetic"}, "notes_on_the_results": {"notes": ["No hyperfine field is given, since in our tests at Eu and Gd its contact part was 3 to 8 times the whole measured field."]}, "run_times": {"this_property": ["r²SCAN+rVV10 single point with electric field gradients (24 atoms, 72 k-points, spin-polarised): 79 s on 16 vCPUs (Intel Xeon)."]}}